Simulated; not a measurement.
{"material": "Pt7Cu", "space_group": "Fm-3m (225)", "method": "Plane-wave PAW DFT in our DFT code, on a perfect, fully ordered crystal, which may really be disordered, or stable only at another pressure or temperature. The main method, r²SCAN, relaxed it at 0 K within its space group, and searched its primitive cell for a lower electronic or magnetic state. Its Fermi surface is in r²SCAN, PBEsol, LAK (the meta-GGA of Lebeda, Aschebrock and Kümmel), HSE06 and r²SCAN with spin–orbit coupling, all from that structure and any moments, with no further search. Spin–orbit coupling is left out unless it's named. The interpolated bands were cut into sheets at a row of energies, for a thermal mean at 295 K, and Chambers's formula was summed over the electrons' semiclassical orbits on them, without magnetic breakdown. Except in any section on phonons, the scattering isn't calculated. Every state is assumed to have either the same mean free path λ or the same relaxation time, whose size then cancels from the weak-field Hall coefficient. In r²SCAN, PBEsol, LAK, HSE06 and r²SCAN with spin–orbit coupling the sheets are the program's coarser ones, since the run with the usual ones failed. The Hall tensors for assumed scattering in HSE06 and r²SCAN with spin–orbit coupling, at 295 K, and any bands' parts of them, come instead from further runs, in which our own code summed the weak-field limit of Chambers's formula over the sheets' triangles, with no orbits. Those sheets were cut at the usual accuracy, though in HSE06 and r²SCAN with spin–orbit coupling without the program's optional refinement.", "definitions": "The Hall tensor R is that of E = (R B) × J, and is negative for electrons. Its mean is a third of its trace. The Hall density is 1/|eR|, from that mean, and counts the carriers only for a single round pocket. ρλ is the resistivity times an equal path, and its mean is that of the mean conductivity. The Hall mobility is the size of the mean R over the mean resistivity, so in an anisotropic metal it mixes directions. It's left out where the anisotropy is extreme, or puts it above the mobility for every choice of axes. The ballistic conductance is per area of the named plane. x lies along a, y in the plane of a and b, and z at right angles to both.", "tests": "Our tests, as shares of a Hall tensor's largest component (or of 0.5e-10 m³/C, if that is more), for assumed scattering: in the main method, finer meshes and sheets moved about 4,000 metals' tensors at 0 K by a median 0.3%, about one in 100 by over 10%, and the worst by 56%. Our own sum over the triangles stands in for the orbits where the usual sheets failed, where ρλ differs over tenfold between directions, or where the tensors at 0 and 295 K lie very far apart. In PBEsol, VASP with BoltzTraP2 repeated 131 cells of up to 8 atoms within a median 2.5% for equal paths and 5% for equal times, though a tenth were over about 20% off, and the worst 73%. The finer settings moved the mean transverse magnetoresistance at 100 T nm by a median 0.3% of itself and up to 20%, where it's over 0.001%. HSE06's k-mesh is twice as coarse as the others', and neither it nor the phonons' meshes were tested.", "lab_check": "Our Hall coefficients missed their lab check, which was fixed beforehand for equal paths. In 15 nonmagnetic compounds at room temperature, two of them silicides and none an aluminide, the main method's differed from the measured ones by a median 59%, with one sign wrong, and 5 of 14 elements' signs were wrong too. For equal times the compounds' differed by 57%, with no sign wrong. With the phonons' own scattering they differed by 39%, with no sign wrong, in the 14 that gave a value. Most of the measurements are of films or were read off figures, and three doubtful ones were left out. Other studies of three of our worst misses, which we looked for only afterwards, differ from those used by up to tenfold and lie nearer to ours, so these figures may overstate our errors up to twofold.", "series": ["The Cu–Pt system: Hall coefficients", "Crystals in Fm-3m with 1+6 Pt and 1 X in the primitive cell: Hall coefficients"], "doubts": ["Some of these results are doubtful; see the notes after them."], "with_the_phonons'_scattering": {"method": "The linearised Boltzmann equation was solved at 295 K, at each functional's own 0 K lattice and without spin–orbit coupling, with harmonic phonons and their couplings from density-functional perturbation theory. It leaves out thermal expansion, anharmonicity, defects and all other scattering. The mean free path is ρλ over the resistivity, averaged over three axes.", "doubts": ["Some of these results are doubtful; see the notes after them."], "by_method": {"r²SCAN": {"Hall_coefficient_1e-10_m3_C": -0.014, "resistivity_uohm_cm": 9.8, "mean_free_path_nm": 5.13, "cell_lengths_A": [7.808, 7.808, 7.808]}}, "the_resistivity's_lab_check": "This method missed its lab check. At room temperature the main method differed from the measured phonon-limited resistivities of 10 compounds by a factor of 1.6 on average (7 too low). Studies of one compound can differ by 70%. It differed from 16 less certain values, most of which include defects' resistance, by a factor of 1.9 on average (15 too low).", "notes_on_the_results": {"doubts": ["In r²SCAN the program puts the Hall tensor's numerical error at over 5%."]}}, "Hall_coefficient_at_295_K_for_assumed_scattering_1e-10_m3_C": {"r²SCAN": {"equal_mean_free_paths": 0.154, "equal_relaxation_times": -0.713}, "PBEsol": {"equal_mean_free_paths": 0.165, "equal_relaxation_times": -0.592}, "LAK": {"equal_mean_free_paths": 0.13, "equal_relaxation_times": -0.794}, "HSE06": {"equal_mean_free_paths": 0.028, "equal_relaxation_times": -0.754}, "r²SCAN with spin–orbit coupling": {"equal_mean_free_paths": 0.067, "equal_relaxation_times": 0.003}}, "its_mean_for_equal_paths": {"sign": "It's within 0.05e-10 m³/C of zero in at least one method, so its sign is unsure.", "range_across_methods_1e-10_m3_C": 0.137, "as_percent_of_their_mean_size": 130.0, "equal_times_give_the_opposite_sign_in": ["r²SCAN", "PBEsol", "LAK"]}, "from_that_mean": {"r²SCAN with spin–orbit coupling": {"sign": "as of holes", "Hall_density_1e22_per_cm3": 93.1, "Hall_density_per_atom": 13.8, "Hall_mobility_for_each_nm_of_path_cm2_V_s": 0.114}}, "by_band_in_r²SCAN_for_equal_paths": {"about": "The bands near the Fermi level, upwards in energy, but for those with next to no part. Two that a screw axis sticks together on a face of the zone count as one.", "bands": [{"percent_of_the_conductivity": 0.7, "part_of_the_mean_Hall_coefficient_1e-10_m3_C": 0.054}, {"percent_of_the_conductivity": 0.9, "part_of_the_mean_Hall_coefficient_1e-10_m3_C": 0.05}, {"percent_of_the_conductivity": 1.2, "part_of_the_mean_Hall_coefficient_1e-10_m3_C": 0.055}, {"percent_of_the_conductivity": 1.8, "part_of_the_mean_Hall_coefficient_1e-10_m3_C": 0.071}, {"percent_of_the_conductivity": 3.4, "part_of_the_mean_Hall_coefficient_1e-10_m3_C": 0.103}, {"percent_of_the_conductivity": 13.1, "part_of_the_mean_Hall_coefficient_1e-10_m3_C": 0.195}, {"percent_of_the_conductivity": 15.1, "part_of_the_mean_Hall_coefficient_1e-10_m3_C": 0.21}, {"percent_of_the_conductivity": 27.1, "part_of_the_mean_Hall_coefficient_1e-10_m3_C": 0.326}, {"percent_of_the_conductivity": 22.3, "part_of_the_mean_Hall_coefficient_1e-10_m3_C": -0.201}, {"percent_of_the_conductivity": 14.5, "part_of_the_mean_Hall_coefficient_1e-10_m3_C": -0.693}, {"percent_of_the_conductivity": 0.1, "part_of_the_mean_Hall_coefficient_1e-10_m3_C": -0.018}]}, "magnetoresistance": {"about": "The rise of the resistivity in a field, in % and to no finer than 0.001, for equal paths. It depends only on the field times the path. A mean is over fields and currents along x, y and z. These values have no lab check.", "transverse_mean": {"r²SCAN": {"100 T nm": 4.5, "1000 T nm": 66.0}, "PBEsol": {"100 T nm": 4.8, "1000 T nm": 67.0}, "LAK": {"100 T nm": 4.5, "1000 T nm": 66.0}, "HSE06": {"100 T nm": 4.3, "1000 T nm": 68.0}, "r²SCAN with spin–orbit coupling": {"100 T nm": 2.7, "1000 T nm": 54.0}}, "longitudinal_mean": {"r²SCAN": {"100 T nm": 3.1, "1000 T nm": 43.0}, "PBEsol": {"100 T nm": 3.3, "1000 T nm": 43.0}, "LAK": {"100 T nm": 3.0, "1000 T nm": 42.0}, "HSE06": {"100 T nm": 2.9, "1000 T nm": 43.0}, "r²SCAN with spin–orbit coupling": {"100 T nm": 1.6, "1000 T nm": 37.0}}}, "Fermi_surface": {"r²SCAN": {"rho_lambda_1e-16_ohm_m2": 5.04, "mean_speed_1e5_m_s": 5.54, "ballistic_conductance_1e15_S_m2": {"(001)": 1.49, "(110)": 1.48, "(111)": 1.4}}, "PBEsol": {"rho_lambda_1e-16_ohm_m2": 4.92, "mean_speed_1e5_m_s": 5.28, "ballistic_conductance_1e15_S_m2": {"(001)": 1.53, "(110)": 1.52, "(111)": 1.43}}, "LAK": {"rho_lambda_1e-16_ohm_m2": 5.12, "mean_speed_1e5_m_s": 5.61, "ballistic_conductance_1e15_S_m2": {"(001)": 1.47, "(110)": 1.46, "(111)": 1.38}}, "HSE06": {"rho_lambda_1e-16_ohm_m2": 5.58, "mean_speed_1e5_m_s": 6.71, "ballistic_conductance_1e15_S_m2": {"(001)": 1.34, "(110)": 1.34, "(111)": 1.27}}, "r²SCAN with spin–orbit coupling": {"rho_lambda_1e-16_ohm_m2": 5.89, "mean_speed_1e5_m_s": 4.63, "ballistic_conductance_1e15_S_m2": {"(001)": 1.26, "(110)": 1.28, "(111)": 1.21}}}, "at_0_K": {"Hall_coefficient_1e-10_m3_C": {"r²SCAN": {"equal_mean_free_paths": 0.144, "equal_relaxation_times": -0.744}}, "largest_change_of_a_component_with_finer_meshes_and_sheets_in_r²SCAN": {"equal_mean_free_paths": {"1e-10_m3_C": 0.003, "percent_of_the_largest_component": 1.8}, "equal_relaxation_times": {"1e-10_m3_C": 0.005, "percent_of_the_largest_component": 0.7}}}, "copper_calculated_likewise": {"Hall_coefficient_at_295_K_1e-10_m3_C": {"with_the_phonons'_scattering": {"r²SCAN": -0.399, "PBEsol": -0.389, "RPBE": -0.477}, "equal_mean_free_paths": {"r²SCAN": -0.357, "PBEsol": -0.358, "LAK": -0.35, "HSE06": -0.375}, "equal_relaxation_times": {"r²SCAN": -0.452, "PBEsol": -0.453, "LAK": -0.444, "HSE06": -0.472}}, "transverse_magnetoresistance_at_100_T_nm_percent": {"r²SCAN": 0.027, "PBEsol": 0.027, "LAK": 0.027, "HSE06": 0.028}}, "structure_in_r²SCAN": {"conventional_cell": {"lengths_A": [7.8084, 7.8084, 7.8084], "angles_deg": [90.0, 90.0, 90.0]}, "primitive_vectors_A": [[0.0, 3.9042, 3.9042], [3.9042, 0.0, 3.9042], [3.9042, 3.9042, 0.0]], "fractional_sites": [["Pt", 0.0, 0.0, 0.0], ["Pt", 0.5, 0.0, 0.0], ["Pt", 0.0, 0.5, 0.5], ["Pt", 0.0, 0.5, 0.0], ["Pt", 0.5, 0.0, 0.5], ["Pt", 0.0, 0.0, 0.5], ["Pt", 0.5, 0.5, 0.0], ["Cu", 0.5, 0.5, 0.5]]}, "notes_on_the_results": {"doubts": ["In HSE06 the program warned of a possible lower state, with a gap or unpaired spins, though true metals can get that warning too. None was searched for.", "The mean Hall coefficient's sign depends on the scattering: r²SCAN's for equal paths is the opposite of that for equal times, and so may be wrong.", "In r²SCAN its bands' parts of the mean Hall coefficient for equal paths nearly cancel, so unequal scattering could change even its sign.", "In r²SCAN, PBEsol and LAK the run for a better Hall tensor at 295 K gave no value, so it's that of the program's orbits, and may be 10% off or much more."]}, "run_times": ["r²SCAN relaxation of the crystal, with a search for lower electronic states, in our DFT code (8 atoms): 242 s on 32 vCPUs (Intel Xeon).", "r²SCAN Fermi sheets at 295 K, with their orbits in a magnetic field, in our DFT code, in which at least one calculation stopped for want of memory, 2 runs: 28 to 46 s each on 16 vCPUs (AMD EPYC 9755, Intel Xeon).", "r²SCAN Fermi sheets at 295 K, with their orbits in a magnetic field, in our DFT code, in which at least one calculation stopped for want of memory: 65 s on 32 vCPUs (AMD EPYC).", "r²SCAN Fermi sheets at 295 K, with their orbits in a magnetic field, in our DFT code (8 atoms): 683 s on 32 vCPUs (Intel Xeon).", "r²SCAN Fermi sheets at 0 K, with their orbits in a magnetic field, in our DFT code (8 atoms): 168 s on 16 vCPUs (Intel Xeon).", "PBEsol Fermi sheets at 295 K, with their orbits in a magnetic field, in our DFT code, in which at least one calculation stopped for want of memory, 2 runs: 39 to 47 s each on 16 vCPUs (AMD EPYC, Intel Xeon).", "PBEsol Fermi sheets at 295 K, with their orbits in a magnetic field, in our DFT code, in which at least one calculation stopped for want of memory: 46 s on 32 vCPUs (AMD EPYC).", "PBEsol Fermi sheets at 295 K, with their orbits in a magnetic field, in our DFT code (8 atoms): 314 s on 32 vCPUs (Intel Xeon).", "LAK Fermi sheets at 295 K, with their orbits in a magnetic field, in our DFT code, in which at least one calculation stopped for want of memory, 2 runs: 25 to 53 s each on 16 vCPUs (AMD EPYC).", "LAK Fermi sheets at 295 K, with their orbits in a magnetic field, in our DFT code, in which at least one calculation stopped for want of memory: 57 s on 32 vCPUs (AMD EPYC).", "LAK Fermi sheets at 295 K, with their orbits in a magnetic field, in our DFT code (8 atoms): 264 s on 32 vCPUs (Intel Xeon).", "HSE06 Fermi sheets at 295 K, with their orbits in a magnetic field, in our DFT code, in which at least one calculation stopped for want of memory, 2 runs: 88 to 185 s each on 16 vCPUs (AMD EPYC 9755, Intel Xeon).", "HSE06 Fermi sheets at 295 K, with their orbits in a magnetic field, in our DFT code (8 atoms): 113 s on 32 vCPUs (AMD EPYC).", "r²SCAN with spin–orbit coupling Fermi sheets at 295 K, with their orbits in a magnetic field, in our DFT code, in which at least one calculation stopped for want of memory, 2 runs: 49 to 335 s each on 16 vCPUs (AMD EPYC 9R45, Intel Xeon).", "r²SCAN with spin–orbit coupling Fermi sheets at 295 K, with their orbits in a magnetic field, in our DFT code (8 atoms): 185 s on 32 vCPUs (AMD EPYC 9755).", "r²SCAN Fermi sheets at 0 K, with their orbits in a magnetic field, in our DFT code, in which at least one calculation stopped for want of memory: 26 s on 16 vCPUs (AMD EPYC 9R45).", "r²SCAN Fermi sheets at 0 K, with their orbits in a magnetic field, in our DFT code (8 atoms): 323 s on 32 vCPUs (AMD EPYC 9755).", "r²SCAN phonons and their Hall coefficient, in our DFT code (8 atoms): 963 s on 32 vCPUs (AMD EPYC).", "r²SCAN Fermi sheets at 295 K, for the sum over their triangles, in our DFT code, in which at least one calculation stopped for want of memory: 264 s on 16 vCPUs (Intel Xeon).", "r²SCAN Fermi sheets at 295 K, for the sum over their triangles, in our DFT code, in which at least one calculation stopped for want of memory, 2 runs: 98 to 133 s each on 32 vCPUs (AMD EPYC).", "PBEsol Fermi sheets at 295 K, for the sum over their triangles, in our DFT code, in which at least one calculation stopped for want of memory: 83 s on 16 vCPUs (AMD EPYC).", "PBEsol Fermi sheets at 295 K, for the sum over their triangles, in our DFT code, in which at least one calculation stopped for want of memory, 2 runs: 47 to 122 s each on 32 vCPUs (AMD EPYC, Intel Xeon).", "LAK Fermi sheets at 295 K, for the sum over their triangles, in our DFT code, in which at least one calculation stopped for want of memory: 350 s on 16 vCPUs (Intel Xeon).", "LAK Fermi sheets at 295 K, for the sum over their triangles, in our DFT code, in which at least one calculation stopped for want of memory, 2 runs: 191 to 200 s each on 32 vCPUs (AMD EPYC).", "HSE06 Fermi sheets at 295 K, for the sum over their triangles, in our DFT code, in which at least one calculation stopped for want of memory: 111 s on 16 vCPUs (AMD EPYC).", "HSE06 Fermi sheets at 295 K, for the sum over their triangles, in our DFT code, in which at least one calculation stopped for want of memory: 100 s on 32 vCPUs (AMD EPYC).", "HSE06 Fermi sheets at 295 K, for the sum over their triangles, in our DFT code (8 atoms): 167 s on 32 vCPUs (AMD EPYC).", "r²SCAN with spin–orbit coupling Fermi sheets at 295 K, for the sum over their triangles, in our DFT code, in which at least one calculation stopped for want of memory: 97 s on 16 vCPUs (AMD EPYC).", "r²SCAN with spin–orbit coupling Fermi sheets at 295 K, for the sum over their triangles, in our DFT code, in which at least one calculation stopped for want of memory: 61 s on 32 vCPUs (AMD EPYC).", "r²SCAN with spin–orbit coupling Fermi sheets at 295 K, for the sum over their triangles, in our DFT code (8 atoms): 111 s on 32 vCPUs (AMD EPYC)."]}